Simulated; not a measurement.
{"formula": "CuWO4", "space_group": "P-1", "property": "infrared spectrum", "method": {"name": "r²SCAN, from the harmonic vibrations at Γ and the Born charges, with those charges from Berry phases, and with the electronic permittivity in HSE06", "program": "dft", "known_error": "In our tests of r²SCAN on 200 measured infrared and Raman lines of 41 crystals, half of the frequencies were within 1.6% and nine in ten within 7%, soft ones worst, but no intensity was compared with a measurement; none of those tests was on a magnet."}, "notes": ["In our tests HSE06's electronic permittivity was 5% below the measured one in MnO, and 7 to 25% below PBEsol+U's in four oxides.", "By symmetry, the optical modes are 18Ag, seen in Raman spectra alone; and 15Au, seen in infrared spectra alone.", "Only a few kinds of bond are examined in naming a mode's motion, so it may also stretch others.", "The lines are at their harmonic, transverse frequencies. Stability away from Γ wasn't calculated. Intensities are areas, averaged over directions and for a mole of the formula as it's written. A relative one has the largest as 100, and is null where symmetry forbids the line. Only the main shares of the kinetic energy are given.", "The values leave out spin–orbit coupling.", "The remaining notes are on the crystal's structure and ground state.", "A crystal with this formula and space group has been made, but this one began from another, predicted structure, and needn't have the same arrangement of atoms.", "r²SCAN can choose the wrong magnetic order, or give one to a crystal that really has none."], "caution": "The crystal's structure or ground state is in some doubt; see the notes after the results.", "structure": {"cell": {"a": 4.912, "b": 5.89, "c": 6.534, "alpha": 74.04, "beta": 91.72, "gamma": 70.98}, "sites": [["Cu", "2i", 0.1516, 0.2895, 0.1913], ["W", "2i", 0.3284, 0.3462, 0.6414], ["O", "2i", 0.0522, 0.2828, 0.4793], ["O", "2i", 0.1513, 0.3783, 0.8838], ["O", "2i", 0.4145, 0.957, 0.2545], ["O", "2i", 0.4515, 0.4478, 0.3432]], "relaxed_in": "r²SCAN", "starting_structure": "a calculated one from the Alexandria database"}, "values": {"infrared_active_lines": 15, "strongest_line_cm-1": 643, "its_intensity_km_per_mol": 1380, "total_intensity_km_per_mol": 5219, "highest_polar_longitudinal_frequency_cm-1": 1034, "lines": [{"frequency_cm-1": 103, "symmetry": "Ag", "relative_intensity": null, "raman_active": true, "kinetic_energy": "W 64%, Cu 28%"}, {"frequency_cm-1": 111, "symmetry": "Ag", "relative_intensity": null, "raman_active": true, "kinetic_energy": "Cu 63%, W 19%, O 18%"}, {"frequency_cm-1": 122, "symmetry": "Au", "relative_intensity": 0, "raman_active": false, "kinetic_energy": "Cu 71%, W 20%"}, {"frequency_cm-1": 124, "symmetry": "Ag", "relative_intensity": null, "raman_active": true, "kinetic_energy": "W 45%, O 39%, Cu 16%"}, {"frequency_cm-1": 157, "symmetry": "Ag", "relative_intensity": null, "raman_active": true, "kinetic_energy": "O 41%, Cu 35%, W 25%"}, {"frequency_cm-1": 176, "symmetry": "Au", "relative_intensity": 1, "raman_active": false, "kinetic_energy": "O 93%"}, {"frequency_cm-1": 182, "symmetry": "Ag", "relative_intensity": null, "raman_active": true, "kinetic_energy": "O 71%, W 21%"}, {"frequency_cm-1": 200, "symmetry": "Ag", "relative_intensity": null, "raman_active": true, "kinetic_energy": "O 58%, W 33%"}, {"frequency_cm-1": 205, "symmetry": "Au", "relative_intensity": 1, "raman_active": false, "kinetic_energy": "Cu 47%, O 40%"}, {"frequency_cm-1": 246, "symmetry": "Ag", "relative_intensity": null, "raman_active": true, "kinetic_energy": "Cu 37%, O 32%, W 30%"}, {"frequency_cm-1": 252, "symmetry": "Au", "relative_intensity": 21, "raman_active": false, "kinetic_energy": "O 87%"}, {"frequency_cm-1": 272, "symmetry": "Au", "relative_intensity": 15, "raman_active": false, "kinetic_energy": "O 51%, W 27%, Cu 23%"}, {"frequency_cm-1": 273, "symmetry": "Ag", "relative_intensity": null, "raman_active": true, "kinetic_energy": "O 81%, Cu 17%"}, {"frequency_cm-1": 288, "symmetry": "Au", "relative_intensity": 1, "raman_active": false, "kinetic_energy": "O 67%, Cu 19%"}, {"frequency_cm-1": 294, "symmetry": "Ag", "relative_intensity": null, "raman_active": true, "kinetic_energy": "O 59%, W 28%"}, {"frequency_cm-1": 316, "symmetry": "Au", "relative_intensity": 13, "raman_active": false, "kinetic_energy": "O 55%, Cu 43%"}, {"frequency_cm-1": 320, "symmetry": "Ag", "relative_intensity": null, "raman_active": true, "kinetic_energy": "Cu 47%, O 41%"}, {"frequency_cm-1": 356, "symmetry": "Au", "relative_intensity": 8, "raman_active": false, "kinetic_energy": "O 93%"}, {"frequency_cm-1": 401, "symmetry": "Ag", "relative_intensity": null, "raman_active": true, "kinetic_energy": "O 79%, Cu 17%"}, {"frequency_cm-1": 433, "symmetry": "Au", "relative_intensity": 23, "raman_active": false, "kinetic_energy": "O 90%", "motion": "stretches W–O"}, {"frequency_cm-1": 435, "symmetry": "Ag", "relative_intensity": null, "raman_active": true, "kinetic_energy": "O 94%"}, {"frequency_cm-1": 463, "symmetry": "Au", "relative_intensity": 15, "raman_active": false, "kinetic_energy": "O 88%"}, {"frequency_cm-1": 481, "symmetry": "Au", "relative_intensity": 20, "raman_active": false, "kinetic_energy": "O 89%"}, {"frequency_cm-1": 485, "symmetry": "Ag", "relative_intensity": null, "raman_active": true, "kinetic_energy": "O 95%"}, {"frequency_cm-1": 553, "symmetry": "Ag", "relative_intensity": null, "raman_active": true, "kinetic_energy": "O 100%", "motion": "stretches W–O"}, {"frequency_cm-1": 618, "symmetry": "Au", "relative_intensity": 72, "raman_active": false, "kinetic_energy": "O 89%", "motion": "stretches W–O"}, {"frequency_cm-1": 643, "symmetry": "Au", "relative_intensity": 100, "raman_active": false, "kinetic_energy": "O 94%", "motion": "stretches W–O"}, {"frequency_cm-1": 659, "symmetry": "Ag", "relative_intensity": null, "raman_active": true, "kinetic_energy": "O 96%", "motion": "stretches W–O"}, {"frequency_cm-1": 708, "symmetry": "Ag", "relative_intensity": null, "raman_active": true, "kinetic_energy": "O 96%", "motion": "stretches W–O"}, {"frequency_cm-1": 789, "symmetry": "Ag", "relative_intensity": null, "raman_active": true, "kinetic_energy": "O 96%", "motion": "stretches W–O"}, {"frequency_cm-1": 799, "symmetry": "Au", "relative_intensity": 32, "raman_active": false, "kinetic_energy": "O 97%", "motion": "stretches W–O"}, {"frequency_cm-1": 959, "symmetry": "Au", "relative_intensity": 56, "raman_active": false, "kinetic_energy": "O 96%", "motion": "stretches W–O"}, {"frequency_cm-1": 972, "symmetry": "Ag", "relative_intensity": null, "raman_active": true, "kinetic_energy": "O 95%", "motion": "stretches W–O"}]}, "ground_state": {"method": "r²SCAN", "program": "dft", "energy_above_hull_meV_per_atom": 45, "magnetic_order": "antiferromagnetic"}, "notes_on_the_results": {"notes": ["The Born charges, as means over directions and each element's atoms, are 2.15 for Cu, 5.81 for W and −1.99 for O. A line's dipole needn't follow from the mean Born charges, since their principal values run from 1.21 to 2.92 for Cu and from −4.48 to −0.62 for O.", "The remaining notes are on the crystal's structure and ground state.", "Another structure of this formula, a measured one (COD 2101692) in space group P-1 too but with its atoms arranged differently, lies 40 meV per atom below the crystal.", "Without a U, the gap in r²SCAN of a compound with moments on an open d shell can be several times too narrow."]}, "run_times": {"this_property": ["r²SCAN finite-difference Γ-point phonons with their ground state (24 atoms, 50 k-points, spin-polarised): 8.1 min on 16 vCPUs (AMD EPYC).", "r²SCAN single point with Berry-phase polarisation, 37 runs (24 atoms, 90 k-points, spin-polarised): 23 to 62 s each on 16 vCPUs, summing to 21 min.", "HSE06 single point (24 atoms, 16 k-points, spin-polarised): 39 s on 16 vCPUs (AMD EPYC).", "HSE06 DFPT permittivity and Born charges with their ground state (24 atoms, 16 k-points, further k-points of its own for the field's response, spin-polarised): 14 min on 32 vCPUs (Intel Xeon).", "Together these used 15 vCPU-hours."]}}